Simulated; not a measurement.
{"formula": "Ca2As2O7", "space_group": "C2/m", "property": "spin–orbit splittings at the band edges", "method": {"name": "r²SCAN with spin–orbit coupling", "program": "dft", "known_error": "In our tests on 11 semiconductors with no atom heavier than tellurium, r²SCAN's split-off energies were typically 5% under the measured ones (in Carrier and Wei, arXiv:cond-mat/0403409), while its gaps are usually too narrow, and its spin splittings have had only one test against measurement (Sakano et al., arXiv:1205.3005)."}, "notes": ["The bands, and so the gap, were made self-consistent with spin–orbit coupling, with no atom moved.", "The crystal has an inversion, which with time reversal keeps every level twofold, so no band's spins are split.", "Coordinates of k are in the reciprocal axes of the conventional cell.", "The remaining notes are on the crystal's structure and ground state.", "A real form can lie above another if it is made at high pressure or temperature. DFT can also misrank two forms, as r²SCAN puts rutile above anatase, and hcp Co above bcc.", "The gap in r²SCAN is typically 20 to 30% too narrow, by our tests."], "caution": "The crystal's structure or ground state is in some doubt; see the notes after the results.", "structure": {"cell": {"a": 7.064, "b": 9.321, "c": 4.909, "beta": 101.5}, "sites": [["Ca", "4g", 0, 0.3067, 0], ["As", "4i", 0.226, 0, 0.4092], ["O", "2c", 0, 0, 0.5], ["O", "4i", 0.381, 0, 0.7135], ["O", "8j", 0.234, 0.1494, 0.2236]], "relaxed_in": "r²SCAN", "starting_structure": "a calculated one from the Materials Project"}, "values": {"r²SCAN_gap_without_the_coupling_eV": 4.47, "r²SCAN_gap_with_the_coupling_eV": 4.47, "valence_top_at": "zone-boundary point k = (0, 0, 0.5)", "conduction_bottom_at": "Γ", "valence_spin_splitting_meV": 0, "valence_spin_splitting_coefficient_α_eV_Å": 0, "conduction_spin_splitting_meV": 0, "conduction_spin_splitting_coefficient_α_eV_Å": 0}, "ground_state": {"method": "r²SCAN", "program": "dft", "energy_above_hull_meV_per_atom": 9, "magnetic_order": "none"}, "notes_on_the_results": {"notes": ["Without the coupling, neither edge is a threefold level that lies clear of the other bands, so no split-off energy is given.", "The remaining notes are on the crystal's structure and ground state.", "The crystal lies 9 meV per atom above another structure of this formula, one built by analogy with a form of Ca₂V₂O₇, in space group P-1."]}, "run_times": {"this_property": ["r²SCAN+SOC single point with band energies (11 atoms, 60 k-points, with a search for the band edges): 70 s on 16 vCPUs (Intel Xeon)."]}}